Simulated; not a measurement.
{"formula": "Fe2TeO6", "space_group": "P4_2/mnm", "property": "dielectric response", "method": {"name": "r²SCAN+U (U = 2.5 eV on Fe) finite displacements for the vibrations and the Born charges, by forces and Berry phases, and HSE06 perturbation theory for the electronic permittivity, at 0 K, in its magnetic order", "program": "dft", "known_error": "In our tests of this method on magnetic insulators in which HSE06 gave a value, most of them with a U, the electronic permittivity was typically 5% from the measured one (12 crystals, whose mean errors reached 10%), and the static one typically 7% (15, many measured at room temperature, whose mean errors reached 21%)."}, "notes": ["Perturbation theory here doesn't take r²SCAN with spin, so the electronic permittivity is HSE06's, on the same structure.", "The indices and the reflectance, at normal incidence, hold well below the gap and above the vibrations, and the polarisability is by Clausius and Mossotti's relation. A single permittivity is a mean over directions, and the single index and the reflectance follow from the mean electronic permittivity. The principal indices are listed lowest first, and the birefringence is their spread.", "Tensors have x along a and y in the plane of a and b, and a Born tensor is that of the atom at its site's listed position, with a row for each direction of the field. An element's sites are numbered in the structure's order.", "The listed frequencies are harmonic, at Γ and transverse, with each degenerate set given once. Stability away from Γ wasn't calculated.", "The values leave out spin–orbit coupling.", "The remaining notes are on the crystal's structure and ground state.", "In our tests on oxides, the gap in r²SCAN with a U missed measured ones by 0.5 eV on average, and was about as often too wide as too narrow.", "r²SCAN+U can choose the wrong magnetic order, or give one to a crystal that really has none."], "values": {"static_permittivity": 16.7, "electronic_permittivity": 4.94, "ionic_permittivity": 11.8, "refractive_index": 2.22, "principal_refractive_indices": [2.175, 2.175, 2.315], "birefringence": 0.14, "reflectance_below_the_gap": 0.144, "electronic_polarisability_Å3_per_formula_unit": 13.2, "static_permittivity_tensor": [[17.1, 0, 0], [0, 17.1, 0], [0, 0, 16.0]], "electronic_permittivity_tensor": [[4.73, 0, 0], [0, 4.73, 0], [0, 0, 5.36]], "born_charges_e": [{"site": "Fe", "mean": 4.07, "tensor": [[3.89, 0.54, 0], [0.54, 3.89, 0], [0, 0, 4.43]]}, {"site": "Te", "mean": 5.81, "tensor": [[5.68, 0.85, 0], [0.85, 5.68, 0], [0, 0, 6.06]]}, {"site": "O1", "mean": -2.37, "tensor": [[-2.36, -1.08, 0], [-1.08, -2.36, 0], [0, 0, -2.39]]}, {"site": "O2", "mean": -2.3, "tensor": [[-2.18, -0.87, -0.08], [-0.87, -2.18, -0.08], [0, 0, -2.54]]}], "infrared_active_frequencies_cm-1": [118, 233, 269, 302, 315, 343, 421, 478, 544, 596, 612, 718], "permittivity_that_each_adds": [0.02, 3.2, 1.71, 0.96, 1.13, 0.67, 2.29, 0.55, 0.08, 0.05, 1.1, 0.03], "other_optical_frequencies_cm-1": [126, 144, 171, 188, 233, 262, 268, 291, 307, 311, 331, 393, 413, 413, 455, 513, 548, 574, 586, 621, 627, 630, 731, 738, 762], "highest_polar_longitudinal_frequency_cm-1": 774}, "measured": ["The measured highest Raman-active phonon that isn't an LO mode is 785 cm⁻¹, at 300 K, by Raman spectroscopy (Pal et al., arXiv:2107.06269, 2021).", "A measured frequency includes anharmonicity, which a harmonic one leaves out, and a mode that the measurement doesn't see can lie higher.", "Measured: highest zone-centre phonon 785 cm⁻¹ (inverse trirutile, ceramic, Raman spectroscopy)."], "structure": {"cell": {"a": 4.618, "c": 9.125}, "sites": [["Fe", "4e", 0, 0, 0.3348], ["Te", "2a", 0, 0, 0], ["O", "4f", 0.2961, 0.2961, 0], ["O", "8j", 0.3077, 0.3077, 0.3396]], "relaxed_in": "r²SCAN+U (U = 2.5 eV on Fe)", "starting_structure": "a measured one from the Crystallography Open Database"}, "ground_state": {"method": "r²SCAN+U", "program": "dft", "energy_above_hull_meV_per_atom": 0, "magnetic_order": "antiferromagnetic"}, "notes_on_the_results": {"notes": ["Of the 11.8 that the ions add to the mean permittivity, 3.20 comes from the vibration at 233 cm⁻¹ (kinetic energy 54% Fe, 35% O and 12% Te), 2.29 from that at 421 cm⁻¹ (68% O and 30% Te) and 1.71 from that at 269 cm⁻¹ (65% O and 34% Fe). The polar vibrations' mean frequency, weighted by what each adds and taken over inverse squares, is 302 cm⁻¹.", "The lowest optical vibration's kinetic energy is 61% Te, 26% Fe and 12% O, and the highest one's 99% O.", "The structure's symmetry forbids piezoelectricity.", "For comparison, the crystal was relaxed again and calculated wholly in PBEsol, with a U of 3.5 eV on Fe. Its volume there is 0.3% larger. That gives a mean electronic permittivity of 6.74 and a static one of 20.6, with the lowest vibration at 110 cm⁻¹. That relaxation, and any run in PBEsol with phonons or Berry phases, count in this record's times, but not in its values."]}, "run_times": {"this_property": ["r²SCAN+U finite-difference Γ-point phonons with their ground state (18 atoms, 72 k-points, spin-polarised): 5.4 min on 16 vCPUs (AMD EPYC).", "r²SCAN+U single point with Berry-phase polarisation, 13 runs (18 atoms, 196 k-points, spin-polarised): 42 s to 2.0 min each on 16 vCPUs (AMD EPYC), summing to 18 min.", "HSE06 single point (18 atoms, 32 k-points, spin-polarised): 88 s on 16 vCPUs (AMD EPYC).", "HSE06 DFPT permittivity and Born charges with their ground state (18 atoms, 32 k-points, spin-polarised): 6.4 min on 32 vCPUs (AMD EPYC).", "PBEsol+U single point, 2 runs (18 atoms, spin-polarised): 14 s (75 k-points) and 38 s (192 k-points) on 4 vCPUs (AMD EPYC).", "PBEsol+U relaxation (18 atoms, 75 k-points, spin-polarised, 5 steps): 68 s on 4 vCPUs (AMD EPYC).", "PBEsol+U single point with band energies (18 atoms, 192 k-points, bands at 59 k-points, spin-polarised): 29 s on 16 vCPUs (AMD EPYC).", "PBEsol+U single point with band energies (18 atoms, 192 k-points, bands at 14 k-points, spin-polarised): 43 s on 4 vCPUs (AMD EPYC).", "PBEsol+U DFPT Γ-point phonons, permittivity and Born charges with their ground state (18 atoms, 72 k-points, 576-point k-mesh for the field's response in a reduced basis, spin-polarised): 10 min on 16 vCPUs (AMD EPYC).", "Together these used 13 vCPU-hours."]}}